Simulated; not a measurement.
{"formula": "GeSi", "space_group": "F-43m", "property": "a dopant's or impurity's charge states, levels and formation energy", "of": {"defect": "F on Ge's site"}, "series": ["Guests on Ge's site in GeSi (F-43m)", "F on Ge's site in different crystals"], "results": {"r²SCAN": {"method": {"name": "r²SCAN supercell at one k-point, searched from several starting structures in PBEsol, corrected for its size, and set against HSE06's band edges, with the energies of the states that are stable or nearly so from a larger supercell of 128 atoms at four k-points", "program": "VASP 6.6.1 for the supercells and the alignment of the band edges, and our DFT code for the host's permittivities, gap in HSE06 and competing phases, with our own scripts for the search, the relaxations and the size correction", "known_error": "As it's run here, against 16 measured levels of s and p elements on a site (12 in Si or Ge), this method was 0.09 eV off on average, or 7% of the gap (34% at worst), where guessing mid-gap is 31% off. That passed our mark. It gave no value for 2 more. The tests of the method as it's run here weren't blind: the calculation, and our rules for which values count, were refined after results on those cases had been seen, though nothing was fitted to them. Formation energies were checked only for 8 interstitial 3d metals in Si, and were 0.43 eV (16%) from measured ones on average, and mostly too low.", "formation_energies": "They are VASP's, all shifted by under 0.01 eV, which is our DFT code's difference from it on single points at a charge of 0, each with its own elements. That is because VASP's PAW files here are lighter."}, "values": {"host_band_gap_in_HSE06_eV": 1.09, "stable_charges": [1, 0, -1], "transition_levels": [{"charges": "+1/0", "above_valence_band_eV": 0.19, "below_conduction_band_eV": 0.91}, {"charges": "0/-1", "above_valence_band_eV": 0.59, "below_conduction_band_eV": 0.51}], "formation_energy_with_fermi_level_at_valence_band_top_eV": {"+1": 3.83, "0": 4.01, "-1": 4.6, "-2": 5.74, "-3": 7.2}, "formation_energy_with_fermi_level_in_mid_gap_eV": 4.01, "growth_for_these_energies": {"favours_the_defect": "most", "chemical_potentials_from_elements_at_0_K_eV": {"F": -4.24, "Ge": 0.0}, "in_equilibrium_with": ["the phases into which the crystal would decompose, in its place", "elemental Ge", "elemental Si", "solid SiF₄ from the Materials Project"]}, "unpaired_electrons": {"+1": 0, "0": 1, "-1": 0}, "capture_of_a_carrier": {"check_of_the_relaxation_energy": {"method": "r²SCAN in VASP, on its own structures, corrected for each cell's size", "in_the_first_supercell_at_one_k_point_eV": 0.16, "in_128_atoms_with_four_k_points_eV": 0.28, "note": "With those four the defect's level is a partly filled band, which can hide a real Jahn–Teller distortion, so that cell's value may itself be too low.", "doubt": "With the atoms held in the first supercell, that method's carrier may be mixed with its band, so that value isn't settled."}, "doubt": "In r²SCAN a larger supercell with four k-points makes the relaxation energy 75% higher. With those four the defect's level is a partly filled band, which can hide a real Jahn–Teller distortion, so that cell's value may itself be too low. Neither cell's value is known to be right. This capture's own is the first cell's, so it and the distance, Huang–Rhys factor, barrier and emission that go with it can't be trusted. The zero-phonon line doesn't depend on it.", "charge_before": -1, "captures": "hole", "zero_phonon_line_eV": 0.59, "relaxation_energy_eV": null, "mean_phonon_energy_meV": null, "huang_rhys_factor": null, "classical_barrier_to_nonradiative_capture_eV": null, "emission_peak_if_radiative_eV": null, "emission_width_at_300_K_eV": null}}, "bader_charges": {"method": "Bader's partition of r²SCAN's density in our DFT code, on VASP's structures and spins, in units of e. They are usually much smaller than formal charges.", "by_the_cell's_charge": {"+1": {"guest": -0.93, "atom_that_it_replaces": -0.35, "nearest_neighbours": [{"element": "Si", "count": 1, "mean_charge": 1.06, "in_the_perfect_crystal": 0.35}]}, "0": {"guest": -0.94, "atom_that_it_replaces": -0.35, "nearest_neighbours": [{"element": "Si", "count": 1, "mean_charge": 1.06, "in_the_perfect_crystal": 0.35}]}, "−1": {"guest": -0.93, "atom_that_it_replaces": -0.35, "nearest_neighbours": [{"element": "Si", "count": 1, "mean_charge": 0.98, "in_the_perfect_crystal": 0.35}]}}}, "second_code": {"method": "Our DFT code repeated the stable states in r²SCAN as single points on VASP's structures and spins, with its own PAW files and its own energies of the elements. It then searched each for a lower electronic state, with the spin free and the atoms held. The structures, the band edges, any change in a larger supercell and any hydrogen-like estimate are taken from the first calculation, so those aren't checked.", "levels_above_valence_band": {"(+1/0)": {"VASP_eV": 0.19, "dft_eV": 0.2, "difference_as_percent_of_the_gap": 1.1}, "(0/−1)": {"VASP_eV": 0.59, "dft_eV": 0.6, "difference_as_percent_of_the_gap": 1.6}}, "formation_energy_from_the_elements_in_mid_gap": {"VASP_eV": -0.22, "dft_eV": -0.22, "difference_as_percent": -0.9}, "search_by_charge": {"+1": "It found no state more than 0.05 eV lower.", "0": "It found no state more than 0.05 eV lower.", "−1": "It found no state more than 0.05 eV lower."}}, "g0w0": {"method": "Our DFT code ran G₀W₀ from r²SCAN, without spin–orbit coupling, on the host's own cell, with a k-mesh of 4×4×4, and on the defect's closed shells, with the supercell's 54 sites and one k-point. A closed shell's quasiparticle gives the level with the atoms held, and our own code corrects that for the cell's size, taking its charge as a point. VASP's energy of the relaxation that follows is added where an electron leaves, and subtracted where one arrives. A level that takes several electrons at once is the mean of its steps. These levels weren't converged in the cell's size or checked against measurements, and a d or f level can depend strongly on the functional from which G₀W₀ starts.", "host's_gap_eV": 1.18, "levels": {"(+1/0)": {"r²SCAN's_level_as_percent_of_HSE06's_gap": 17, "G₀W₀'s_level_above_its_valence_band_eV": 0.33, "as_percent_of_its_gap": 28, "steps": [{"from_charge": 1, "to_charge": 0, "G₀W₀'s_level_with_the_atoms_held_eV": 0.74, "r²SCAN's_relaxation_energy_eV": 0.15, "change_in_a_larger_supercell_eV": -0.26}]}, "(0/−1)": {"r²SCAN's_level_as_percent_of_HSE06's_gap": 54, "G₀W₀'s_level_above_its_valence_band_eV": 0.68, "as_percent_of_its_gap": 58, "steps": [{"from_charge": -1, "to_charge": 0, "G₀W₀'s_level_with_the_atoms_held_eV": 0.37, "r²SCAN's_relaxation_energy_eV": 0.15, "change_in_a_larger_supercell_eV": 0.15, "doubt": "With the atoms held in the first supercell, the carrier may be mixed with its band, so this relaxation energy isn't settled, and the level is less sure."}]}}}}, "HSE06": {"method": {"name": "HSE06 supercell at one k-point, with the atoms relaxed from where r²SCAN left them after a search in PBEsol, and corrected for its size, with r²SCAN's changes of energy in a larger supercell of 128 atoms at four k-points", "program": "Our DFT code, after the semilocal runs in VASP 6.6.1, with our own scripts for the search, the relaxations and the size correction", "known_error": "As it's run here, against 18 measured levels of s and p elements on a site (13 in Si or Ge), this method was 0.08 eV off on average, or 9% of the gap (36% at worst), and mostly too high, where guessing mid-gap is 32% off. That passed our mark. The tests of the method as it's run here weren't blind: the calculation, and our rules for which values count, were refined after results on those cases had been seen, though nothing was fitted to them."}, "values": {"host_band_gap_eV": 1.09, "stable_charges": [1, 0, -1], "transition_levels": [{"charges": "+1/0", "above_valence_band_eV": 0.18, "below_conduction_band_eV": 0.91}, {"charges": "0/-1", "above_valence_band_eV": 0.54, "below_conduction_band_eV": 0.55}], "capture_of_a_carrier": {"check_of_the_relaxation_energy": {"method": "r²SCAN in VASP, on its own structures, corrected for each cell's size", "in_the_first_supercell_at_one_k_point_eV": 0.51, "in_128_atoms_with_four_k_points_eV": 0.31, "note": "If the defect's level is nearly degenerate, those four can hide a real Jahn–Teller distortion, and that cell's value may itself be too low."}, "doubt": "In r²SCAN a larger supercell with four k-points makes the relaxation energy 39% lower. If the defect's level is nearly degenerate, those four can hide a real Jahn–Teller distortion, and that cell's value may itself be too low. Neither cell's value is known to be right. This capture's own is the first cell's, so it and the distance, Huang–Rhys factor, barrier and emission that go with it can't be trusted. The zero-phonon line doesn't depend on it.", "charge_before": 0, "captures": "electron", "zero_phonon_line_eV": 0.55, "relaxation_energy_eV": 0.51, "mean_phonon_energy_meV": null, "huang_rhys_factor": null, "classical_barrier_to_nonradiative_capture_eV": null, "emission_peak_if_radiative_eV": null, "emission_width_at_300_K_eV": null}}}, "DD-RSH-CAM": {"method": {"name": "DD-RSH-CAM supercell at one k-point, with the atoms relaxed from where r²SCAN left them after a search in PBEsol, and corrected for its size, with r²SCAN's changes of energy in a larger supercell of 128 atoms at four k-points", "program": "Our DFT code, after the semilocal runs in VASP 6.6.1, with our own scripts for the search, the relaxations and the size correction", "known_error": "As it's run here, against 16 measured levels of s and p elements on a site (13 in Si or Ge), this method was 0.10 eV off on average, or 10% of the gap (42% at worst), and mostly too high, where guessing mid-gap is 31% off. That passed our mark. It gave no value for 2 more. The tests of the method as it's run here weren't blind: the calculation, and our rules for which values count, were refined after results on those cases had been seen, though nothing was fitted to them."}, "values": {"host_band_gap_eV": 1.01, "stable_charges": [1, 0, -1], "transition_levels": [{"charges": "+1/0", "above_valence_band_eV": 0.14, "below_conduction_band_eV": 0.87}, {"charges": "0/-1", "above_valence_band_eV": 0.41, "below_conduction_band_eV": 0.6}], "capture_of_a_carrier": {"check_of_the_relaxation_energy": {"method": "r²SCAN in VASP, on its own structures, corrected for each cell's size", "in_the_first_supercell_at_one_k_point_eV": 0.51, "in_128_atoms_with_four_k_points_eV": 0.31, "note": "If the defect's level is nearly degenerate, those four can hide a real Jahn–Teller distortion, and that cell's value may itself be too low."}, "doubt": "In r²SCAN a larger supercell with four k-points makes the relaxation energy 39% lower. If the defect's level is nearly degenerate, those four can hide a real Jahn–Teller distortion, and that cell's value may itself be too low. Neither cell's value is known to be right. This capture's own is the first cell's, so it and the distance, Huang–Rhys factor, barrier and emission that go with it can't be trusted. The zero-phonon line doesn't depend on it.", "charge_before": 0, "captures": "electron", "zero_phonon_line_eV": 0.6, "relaxation_energy_eV": 0.55, "mean_phonon_energy_meV": null, "huang_rhys_factor": null, "classical_barrier_to_nonradiative_capture_eV": null, "emission_peak_if_radiative_eV": null, "emission_width_at_300_K_eV": null}}}}, "agreement": "The functionals r²SCAN, HSE06 and DD-RSH-CAM agree that this defect can turn positive (a donor level) or negative (an acceptor level), and that it is stable at a charge of +1, 0 and −1. A level counts here however deep it is, and needn't dope the crystal. Of the levels that can be compared, (0/−1) differs most: r²SCAN, HSE06 and DD-RSH-CAM put it 54%, 50% and 41% of the way up their gaps, and differ by 13% of the gap. These results aren't independent: the hybrids start from r²SCAN's structures and spins, or from each other's, and try no other charge, and r²SCAN takes HSE06's band edges.", "formation_energy_from_the_elements_in_mid_gap": {"about": "The guest comes from its element at 0 K, and any atom that it replaces returns to its own, so no compound limits their chemical potentials. The Fermi level is in the middle of HSE06's gap, and each method has its own lowest charge there. The elements have r²SCAN's structures and magnetic orders in each method, but for weak moments and moves worth under 0.05 eV, and any change that r²SCAN found in a larger supercell is added in each. Unless it's noted otherwise, the r²SCAN and rev-vdW-DF2 values are VASP's, shifted by our DFT code's difference from it on single points in r²SCAN. The HSE06 value comes from the same code and supercells as its levels, with no dispersion forces. The rev-vdW-DF2 value comes from single points in VASP on r²SCAN's structures and spins, at each charge within 0.5 eV of the lowest in r²SCAN. HSE06's and rev-vdW-DF2's formation energies haven't been checked against measurements. The charge in mid-gap is 0 in r²SCAN, −1 in HSE06, −1 in rev-vdW-DF2.", "r²SCAN": {"program": "VASP, shifted towards our DFT code", "charge": 0, "energy_eV": -0.22}, "HSE06": {"program": "our DFT code", "charge": -1, "energy_eV": 0.13, "by_charge_with_fermi_level_at_valence_band_top_eV": {"+1": -0.05, "0": 0.13, "−1": 0.68}}, "rev-vdW-DF2": {"program": "VASP, shifted towards our DFT code", "charge": -1, "energy_eV": -0.8}, "agreement": {"on_the_sign": "they disagree", "spread_eV": 0.93, "spread_as_percent_of_the_mean_size": 243}}, "explaining_quantities": {"about": "These are for the first supercell, and the charges that came out stable, except those whose energy is only an estimate. Each functional relaxes from the last one's structure, and stops once it's predicted to gain under 8 meV more (16 in r²SCAN, after its first step), so distances may be a few hundredths of an Å off its own minimum, or still the last one's. One k-point can split bonds that should be equal, by as much as 6% for a soft centre in a narrow gap, and so a splitting of that size doesn't show a real distortion. A guest's move off its site may be false too. Orbitals are Kohn–Sham ones at the supercell's one k-point, which misses the band edges, and count from that functional's own valence-band top with no correction for the cell's charge, so they aren't transition levels. The nearest atoms needn't all be bonded.", "host_band_edges_on_r²SCAN's_structure_with_the_mean_potentials_aligned": {"r²SCAN": {"valence_band_top_eV": 0.0, "conduction_band_bottom_eV": 0.78}, "HSE06": {"valence_band_top_eV": -0.21, "conduction_band_bottom_eV": 0.89}}, "host_static_permittivity_in_r²SCAN_principal_values": [13.0, 13.0, 13.0], "r²SCAN": {"moments_and_shares": "within VASP's atomic spheres", "nearest_atoms_of_the_replaced_atom_Å": {"Si": [2.4, 2.4, 2.41, 2.4]}, "by_charge": {"+1": {"nearest_atoms_Å": {"Si": [1.66, 2.91, 2.95, 2.97]}, "guest_off_its_site_Å": 0.9, "largest_move_of_a_host_atom_Å": 0.18, "the_cell's_moment_μB": 0, "highest_filled_orbital": {"eV": -0.37, "percent_on_the_guest": 1}, "lowest_empty_orbital": {"eV": 0.57, "percent_on_the_guest": 4}}, "0": {"nearest_atoms_Å": {"Si": [1.66, 2.81, 2.87, 2.91]}, "guest_off_its_site_Å": 1.0, "largest_move_of_a_host_atom_Å": 0.25, "the_cell's_moment_μB": 1, "moment_on_the_guest_μB": 0.03, "highest_filled_orbital": {"eV": 0.22, "percent_on_the_guest": 4}, "lowest_empty_orbital": {"eV": 0.86, "percent_on_the_guest": 2}}, "-1": {"nearest_atoms_Å": {"Si": [1.67, 2.57, 2.92, 2.96]}, "guest_off_its_site_Å": 1.26, "largest_move_of_a_host_atom_Å": 0.54, "the_cell's_moment_μB": 0, "highest_filled_orbital": {"eV": -0.04, "percent_on_the_guest": 1}, "lowest_empty_orbital": {"eV": 0.56, "percent_on_the_guest": 2}}}}, "HSE06": {"moments_and_shares": "Hirshfeld's and Voronoi's, in our DFT code", "nearest_atoms_of_the_replaced_atom_Å": {"Si": [2.4, 2.4, 2.41, 2.4]}, "by_charge": {"+1": {"nearest_atoms_Å": {"Si": [1.66, 2.92, 2.98, 2.98]}, "guest_off_its_site_Å": 0.9, "largest_move_of_a_host_atom_Å": 0.2, "the_cell's_moment_μB": 0, "highest_filled_orbital": {"eV": -0.45, "percent_on_the_guest": 1}, "lowest_empty_orbital": {"eV": 0.96, "percent_on_the_guest": 5}}, "0": {"nearest_atoms_Å": {"Si": [1.65, 2.81, 2.87, 2.93]}, "guest_off_its_site_Å": 1.01, "largest_move_of_a_host_atom_Å": 0.25, "the_cell's_moment_μB": 1, "moment_on_the_guest_μB": 0.04, "highest_filled_orbital": {"eV": 0.17, "percent_on_the_guest": 4}, "lowest_empty_orbital": {"eV": 1.15, "percent_on_the_guest": 3}}, "-1": {"nearest_atoms_Å": {"Si": [1.67, 2.58, 2.92, 2.94]}, "guest_off_its_site_Å": 1.27, "largest_move_of_a_host_atom_Å": 0.53, "the_cell's_moment_μB": 0, "highest_filled_orbital": {"eV": -0.02, "percent_on_the_guest": 3}, "lowest_empty_orbital": {"eV": 0.89, "percent_on_the_guest": 4}}}}, "DD-RSH-CAM": {"moments_and_shares": "Hirshfeld's and Voronoi's, in our DFT code", "nearest_atoms_of_the_replaced_atom_Å": {"Si": [2.4, 2.4, 2.41, 2.4]}, "by_charge": {"+1": {"nearest_atoms_Å": {"Si": [1.6, 2.92, 2.95, 2.99]}, "guest_off_its_site_Å": 0.93, "largest_move_of_a_host_atom_Å": 0.2, "the_cell's_moment_μB": 0, "highest_filled_orbital": {"eV": -0.43, "percent_on_the_guest": 1}, "lowest_empty_orbital": {"eV": 0.88, "percent_on_the_guest": 4}}, "0": {"nearest_atoms_Å": {"Si": [1.59, 2.81, 2.87, 2.95]}, "guest_off_its_site_Å": 1.04, "largest_move_of_a_host_atom_Å": 0.22, "the_cell's_moment_μB": 1, "moment_on_the_guest_μB": 0.03, "highest_filled_orbital": {"eV": 0.17, "percent_on_the_guest": 4}, "lowest_empty_orbital": {"eV": 1.12, "percent_on_the_guest": 3}}, "-1": {"nearest_atoms_Å": {"Si": [1.61, 2.6, 2.91, 2.91]}, "guest_off_its_site_Å": 1.28, "largest_move_of_a_host_atom_Å": 0.54, "the_cell's_moment_μB": 0, "highest_filled_orbital": {"eV": -0.1, "percent_on_the_guest": 2}, "lowest_empty_orbital": {"eV": 0.82, "percent_on_the_guest": 3}}}}}, "structure": {"host": {"relaxed_in": "r²SCAN", "relaxed_by": "our DFT code", "cell": {"a": 5.547}, "sites": [["Ge", "4a", 0, 0, 0], ["Si", "4c", 0.25, 0.25, 0.25]], "starting_structure": "a calculated one from the Materials Project"}, "defect_in_r²SCAN": {"supercell_vectors_Å": [[-8.32, 0.0, 8.32], [0.0, 8.32, 8.32], [-8.32, 8.32, 0.0]], "the_16_nearest_atoms_from_the_guest_by_charge_Å": {"+1": [["Si", -1.02, 0.92, -0.94], ["Si", 1.88, -2.04, -0.86], ["Si", 1.94, 0.89, 2.04], ["Si", -0.94, -2.02, 1.96], ["Ge", 0.43, 2.24, -2.28], ["Ge", -2.35, 2.23, 0.54], ["Ge", -2.34, -0.58, -2.25], ["Ge", 3.2, 2.2, 0.5], ["Ge", 3.18, -0.55, -2.22], ["Ge", 0.41, 2.2, 3.3], ["Ge", 0.42, -3.34, -2.23], ["Ge", -2.31, -0.56, 3.28], ["Ge", -2.32, -3.34, 0.52], ["Si", 1.81, 3.61, -0.86], ["Si", 1.81, 0.82, -3.63], ["Si", -0.95, 3.6, 1.91]], "0": [["Si", -0.98, 0.98, -0.9], ["Si", 1.88, -1.98, -0.64], ["Si", -0.72, -1.96, 1.97], ["Si", 1.93, 0.8, 2.03], ["Ge", -2.28, -0.53, -2.19], ["Ge", 0.53, 2.29, -2.19], ["Ge", -2.26, 2.27, 0.63], ["Ge", 3.26, -0.54, -2.06], ["Ge", 0.54, -3.31, -2.11], ["Ge", -2.15, -0.54, 3.35], ["Ge", -2.2, -3.31, 0.63], ["Ge", 3.3, 2.21, 0.64], ["Si", 1.92, 0.84, -3.51], ["Si", -0.84, -1.92, -3.52], ["Ge", 0.55, 2.22, 3.4], ["Si", -3.6, -1.92, -0.75]], "-1": [["Si", 1.14, -0.48, -1.12], ["Si", -1.76, -0.26, 1.86], ["Si", 0.68, 2.48, 1.39], ["Si", -1.35, 2.53, -0.7], ["Ge", -0.32, -1.7, -2.54], ["Ge", 2.56, -1.69, 0.35], ["Ge", -3.08, -1.58, 0.35], ["Ge", -0.29, -1.6, 3.14], ["Ge", 2.4, 1.16, -2.37], ["Si", -1.7, -2.99, -1.04], ["Si", 1.08, -2.99, 1.74], ["Ge", -2.92, 1.31, -2.28], ["Ge", 2.31, 1.32, 2.97], ["Si", -1.7, -0.16, -3.76], ["Si", 3.79, -0.16, 1.74], ["Ge", -0.3, -4.38, 0.34]]}}}, "notes": {"on all the methods": ["Charges from +3 to −3 were calculated, in a supercell of 54 atoms whose images lie 11.8 Å apart. There, at one mean-value k-point, away from Γ, VASP relaxed 94 defect structures with PBEsol, and then, with r²SCAN, the best at each charge that the defect held. A relaxation stops, often at its first step in the second functional, once it is predicted to gain under 4 meV more in the first or 8 meV in the second (16 after its first step), and that gain is counted. One that runs out of steps may have up to 50 meV left. The size correction (after Kumagai and Oba) uses a static permittivity of 13.0. Of the structures in PBEsol, 60 began from random distortions, at charges of +1, 0, −1, −2 and −3, and four of these came to no usable end. Where PBEsol left other forms near the best there, the lowest few were relaxed in r²SCAN too. Last, four in PBEsol began from the best structure of a nearby charge. That stage, with its finds carried to nearby charges, lowered the first supercell's own state by 0.28 eV at −2. Since the first supercell's size can decide between close structures, six more of them, at charges of +1, 0, −1 and −2, were relaxed in r²SCAN in a larger one too. No clearly lower state came of that.", "Only the nearest neighbours are listed, so longer bonds may be left out.", "Every value leaves out spin–orbit coupling, which in r²SCAN narrows the host's gap by 0.06 eV (7%).", "The host was relaxed with its symmetry kept. On a coarser k-mesh that both codes took, VASP's gap with the supercell's PAW files differs from our DFT code's in HSE06 by +0.009 eV (+0.9%), and in DD-RSH-CAM by +0.058 eV (+5.8%). The conduction-band bottom is set by our DFT code's gap, so depths below it from VASP's cells would change by as much against VASP's own.", "DD-RSH-CAM's share of exact exchange comes from the electronic permittivity in r²SCAN, and wasn't made self-consistent. Fitted to the screening in the random-phase approximation on r²SCAN's bands, its inverse range is 1.22 Å⁻¹.", "The search can still miss a lower structure. In 91 settled defects of a random sample, twelve further random starting structures at each charge that they held lowered the least energy at some Fermi level by over 0.1 eV in 11, in r²SCAN's first supercell. The median of those falls was 0.4 eV (17% of the gap), and the largest 1.9 eV. Counting unstable charges too, 27 of 424 states fell by over 0.1 eV. This record's values include no such further random structures.", "At a charge of −2, the stage with random starts replaced the search's earlier state, for a gain of under 0.5 eV. That earlier state may not have gone on to any larger supercell or hybrid, where it could be the lower. ", "To scale any error here, 0.1 eV is 9.1% of this crystal's gap in HSE06. The tests and other runs of ours that the methods' notes cite mostly used earlier builds of the programs."], "on r²SCAN": ["Aligned by the mean electrostatic potential, HSE06's valence-band top lies 0.21 eV below r²SCAN's, and its conduction-band bottom 0.11 eV above r²SCAN's, whose gap is 0.78 eV with the supercell's settings. Unless it is said below, a deep level stays put while those edges move, so its depth changes by that edge's shift.", "With r²SCAN, VASP also relaxed the states that are stable or nearly so in a larger supercell, of 128 atoms whose images lie 15.7 Å apart, and corrected them likewise. That changed their energies by +0.41 eV at +1, +0.15 eV at 0, +0.30 eV at −1, +0.52 eV at −2 and +0.80 eV at −3. In that cell they and the perfect crystal were last relaxed with four k-points in place of one, which by itself changed their energies by up to 0.44 eV. The results include those changes, while the structures and the relaxation that follows a capture are the first cell's. Any other charge takes the change of the nearest one that was repeated. Counting from the valence-band top, the first cell alone gave (+1/−1) at 0.44 eV; (−1/−2) at 0.93 eV. A still larger cell might move (+1/0), (0/−1) and the formation energy by up to as much again, either way.", "At a charge of +1, it has 1 Si at 1.66 Å, where Ge had 4 Si at 2.40 Å (of which 3 Si are now 2.91 to 2.97 Å away), and lies 0.9 Å off the site. At a charge of 0, with one unpaired electron and 51% of the atoms' spin on one Si, it has 1 Si at 1.66 Å, where Ge had 4 Si at 2.40 Å (of which 3 Si are now 2.81 to 2.91 Å away), and lies 1.0 Å off the site. At a charge of −1, it has 2 Si at 1.67 to 2.57 Å, where Ge had 4 Si at 2.40 Å (of which 2 Si are now 2.92 to 2.96 Å away), and lies 1.3 Å off the site.", "At a charge of −3 it or the atoms near it can rearrange, but the best such structure that was found misses being stable by 0.42 eV where it comes nearest: it has 2 Si at 1.66 to 2.56 Å, where Ge had 4 Si at 2.40 Å (of which 2 Si are now 2.65 to 2.81 Å away), and lies 1.3 Å off the site, and one Si atom has moved 1.0 Å towards the defect's site.", "These energies put the crystal 14 meV per atom above its competing phases of other formulas, which is within the functional's error, so it is taken as level with them, which narrows the chemical potentials' range or fixes them.", "At a charge of −1 the defect can capture a hole from the valence-band top, which frees 0.59 eV. The atoms then move, by 6.5 amu^½ Å in mass-weighted distance. Any error in HSE06's gap passes into these energies. With the atoms held, the captured hole's level lies near its band as the supercell's own run has that, which needn't be at the edge from which these energies count. So it may be mixed with that band's states, which would weaken the forces, and the relaxation energy, the phonons' energy, the Huang–Rhys factor, the barrier and any emission aren't settled. In our tests of an earlier version of this method in GaN, emission peaks were 0.15 to 0.9 eV too low, or 4 to 26% of its gap. In r²SCAN a larger supercell with four k-points makes the relaxation energy 75% higher. With those four the defect's level is a partly filled band, which can hide a real Jahn–Teller distortion, so that cell's value may itself be too low. Neither cell's value is known to be right. This capture's own is the first cell's, so it and the distance, Huang–Rhys factor, barrier and emission that go with it can't be trusted. The zero-phonon line doesn't depend on it.", "F₂ is taken as no richer than at 1000 K and 1 bar, and all else is at 0 K.", "The level (+1/0) lies inside r²SCAN's own valence band, and would leave the gap if it moved with that edge to HSE06's.", "The chemical potentials rest on energies at 0 K in r²SCAN, by our DFT code, of the elements, the host and any competing phases, each relaxed within its symmetry and searched for lower magnetic states in small cells. Those phases were picked from lists of known and predicted crystals by earlier calculations and learned potentials' estimates, so one may have been missed. Unmeasured cells that seem to be only the host with a little of the guest weren't counted.", "The potentials depend on a compound that is made of molecules, and is counted as a solid at 0 K. If it's a gas in a real growth, the defect's cost could differ by an eV or more."], "on HSE06": ["Our DFT code then relaxed the perfect cell and five of the defect's structures in HSE06, on the same lattice. The perfect cell's atoms hardly moved. The valence-band top is the perfect cell's highest level, moved by HSE06's step from its k-point to the true top, and the gap of 1.1 eV is HSE06's by our DFT code.", "At each structure's end our DFT code searched for a lower electronic state, with the net spin free. The atoms were held in that search, so it can miss a state that is lower only once they have moved. For the states that count it found none more than 0.03 eV lower.", "With r²SCAN, VASP also relaxed the states that are stable or nearly so in a larger supercell, of 128 atoms whose images lie 15.7 Å apart, and corrected them likewise. That changed their energies by +0.41 eV at +1, +0.15 eV at 0, +0.30 eV at −1, +0.52 eV at −2 and +0.80 eV at −3. In that cell they and the perfect crystal were last relaxed with four k-points in place of one, which by itself changed their energies by up to 0.44 eV. HSE06 wasn't run in that cell, and its energies at those charges are given the same changes. A still larger cell might move a level by up to as much again, either way. Any other charge takes the change of the nearest one that was repeated.", "As the Fermi level rises through the gap, the defect's charge goes from +1 to 0, then −1. (+1/0) lies 0.18 eV above the valence-band top and 0.91 eV below the conduction-band bottom. (0/−1) lies 0.54 eV above the valence-band top and 0.55 eV below the conduction-band bottom.", "Counting from the valence-band top, the study from r²SCAN's energies, in the same gap, has (+1/0) at 0.19 eV; (0/−1) at 0.59 eV.", "At a charge of +1, it has 1 Si at 1.66 Å, where Ge had 4 Si at 2.40 Å (of which 3 Si are now 2.92 to 2.98 Å away), and lies 0.9 Å off the site. At a charge of 0, with one unpaired electron and 45% of the atoms' spin on one Si, it has 1 Si at 1.65 Å, where Ge had 4 Si at 2.40 Å (of which 3 Si are now 2.81 to 2.93 Å away), and lies 1.0 Å off the site. At a charge of −1, it has 2 Si at 1.67 to 2.58 Å, where Ge had 4 Si at 2.40 Å (of which 2 Si are now 2.93 Å away), and lies 1.3 Å off the site.", "At a charge of −3 it can rearrange, but the best such structure that was found misses being stable by 0.28 eV where it comes nearest: it has 2 Si at 1.64 to 2.58 Å, where Ge had 4 Si at 2.40 Å (of which 2 Si are now 2.65 to 2.82 Å away), and lies 1.3 Å off the site, and one Si atom has moved 1.0 Å towards the defect's site.", "The defect's own relaxation in HSE06 gained 0.01 eV at +1, 0.02 eV at 0, 0.02 eV at −1, 0.01 eV at −2 and 0.03 eV at −3.", "At a charge of 0 the defect can capture an electron from the conduction-band bottom, which frees 0.55 eV. The atoms then move, by 8.2 amu^½ Å in mass-weighted distance, and give 0.51 eV to phonons. Of that relaxation, 0.04 eV is the correction for the cell's size, mostly for the ions' polarisation beyond it. The motion and its forces are only those within the cell. Any error in HSE06's gap passes into these energies. The two charges' structures weren't found in matching places and orientations, and copies that are alike in the crystal can differ in energy in this supercell at its one k-point. So the final state was relaxed again from its copy nearest the initial structure, and ended 0.40 eV higher. The forces lead towards that copy, so the relaxation and distance above are to it. With the atoms held, the captured electron's level lies near its band as the supercell's own run has that, which needn't be at the edge from which these energies count. So it may be mixed with that band's states, which would weaken the forces, and the phonons' energy, the Huang–Rhys factor and any emission's width aren't settled. This hybrid's light, as it's calculated here, wasn't checked against measurement. In r²SCAN a larger supercell with four k-points makes the relaxation energy 39% lower. If the defect's level is nearly degenerate, those four can hide a real Jahn–Teller distortion, and that cell's value may itself be too low. Neither cell's value is known to be right. This capture's own is the first cell's, so it and the distance, Huang–Rhys factor, barrier and emission that go with it can't be trusted. The zero-phonon line doesn't depend on it."], "on DD-RSH-CAM": ["Our DFT code then relaxed the perfect cell and five of the defect's structures in DD-RSH-CAM, on the same lattice. The perfect cell's atoms hardly moved. The valence-band top is the perfect cell's highest level, moved by DD-RSH-CAM's step from its k-point to the true top, and the gap of 1.0 eV is DD-RSH-CAM's by our DFT code. DD-RSH-CAM's share of exact exchange falls from 100% at short range to 8% at long range, which is the inverse of the crystal's electronic permittivity, and is half way between at 0.4 Å.", "At each structure's end our DFT code searched for a lower electronic state, with the net spin free. The atoms were held in that search, so it can miss a state that is lower only once they have moved. For the states that count it found none more than 0.03 eV lower.", "With r²SCAN, VASP also relaxed the states that are stable or nearly so in a larger supercell, of 128 atoms whose images lie 15.7 Å apart, and corrected them likewise. That changed their energies by +0.41 eV at +1, +0.15 eV at 0, +0.30 eV at −1, +0.52 eV at −2 and +0.80 eV at −3. In that cell they and the perfect crystal were last relaxed with four k-points in place of one, which by itself changed their energies by up to 0.44 eV. DD-RSH-CAM wasn't run in that cell, and its energies at those charges are given the same changes. A still larger cell might move a level by up to as much again, either way. Any other charge takes the change of the nearest one that was repeated.", "As the Fermi level rises through the gap, the defect's charge goes from +1 to 0, then −1. (+1/0) lies 0.14 eV above the valence-band top and 0.87 eV below the conduction-band bottom. (0/−1) lies 0.41 eV above the valence-band top and 0.60 eV below the conduction-band bottom.", "Counting from the valence-band top, the study from r²SCAN's energies, in HSE06's gap of 1.1 eV, has (+1/0) at 0.19 eV; (0/−1) at 0.59 eV. That puts (+1/0) 0.91 eV and (0/−1) 0.51 eV below HSE06's conduction-band bottom.", "At a charge of +1, it has 1 Si at 1.60 Å, where Ge had 4 Si at 2.40 Å (of which 3 Si are now 2.92 to 2.99 Å away), and lies 0.9 Å off the site. At a charge of 0, with one unpaired electron and 46% of the atoms' spin on one Si, it has 1 Si at 1.59 Å, where Ge had 4 Si at 2.40 Å (of which 3 Si are now 2.81 to 2.95 Å away), and lies 1.0 Å off the site. At a charge of −1, it has 2 Si at 1.61 to 2.60 Å, where Ge had 4 Si at 2.40 Å (of which 2 Si are now 2.91 Å away), and lies 1.3 Å off the site.", "At a charge of −3 it can rearrange, but the best such structure that was found misses being stable by 0.32 eV where it comes nearest: it has 2 Si at 1.61 to 2.58 Å, where Ge had 4 Si at 2.40 Å (of which 2 Si are now 2.66 to 2.82 Å away), and lies 1.3 Å off the site, and one Si atom has moved 1.0 Å towards the defect's site.", "The defect's own relaxation in DD-RSH-CAM gained 0.05 eV at +1, 0.06 eV at 0, 0.05 eV at −1, 0.04 eV at −2 and 0.07 eV at −3.", "At a charge of 0 the defect can capture an electron from the conduction-band bottom, which frees 0.60 eV. The atoms then move, by 8.4 amu^½ Å in mass-weighted distance, and give 0.55 eV to phonons. Of that relaxation, 0.04 eV is the correction for the cell's size, mostly for the ions' polarisation beyond it. The motion and its forces are only those within the cell. Any error in DD-RSH-CAM's gap passes into these energies. The two charges' structures weren't found in matching places and orientations, and copies that are alike in the crystal can differ in energy in this supercell at its one k-point. So the final state was relaxed again from its copy nearest the initial structure, and ended 0.40 eV higher. The forces lead towards that copy, so the relaxation and distance above are to it. With the atoms held, the captured electron's level lies near its band as the supercell's own run has that, which needn't be at the edge from which these energies count. So it may be mixed with that band's states, which would weaken the forces, and the phonons' energy, the Huang–Rhys factor and any emission's width aren't settled. This hybrid's light, as it's calculated here, wasn't checked against measurement. In r²SCAN a larger supercell with four k-points makes the relaxation energy 39% lower. If the defect's level is nearly degenerate, those four can hide a real Jahn–Teller distortion, and that cell's value may itself be too low. Neither cell's value is known to be right. This capture's own is the first cell's, so it and the distance, Huang–Rhys factor, barrier and emission that go with it can't be trusted. The zero-phonon line doesn't depend on it."]}, "run_times": ["HSE06 single point, with a search for lower states, in our DFT code (54 atoms): 15 s on one H100.", "HSE06 relaxation, with a search for lower states, in our DFT code, 6 runs (54 atoms): 11 to 32 s each on one H200.", "HSE06 band edges of the host in our DFT code (2 atoms): 9 s on 16 vCPUs (AMD EPYC).", "DD-RSH-CAM single point, with a search for lower states, in our DFT code (54 atoms): 23 s on one H100.", "DD-RSH-CAM relaxation, with a search for lower states, in our DFT code (54 atoms): 20 s on one H100.", "DD-RSH-CAM band edges of the host in our DFT code (2 atoms): 17 s on 16 vCPUs (AMD EPYC).", "DD-RSH-CAM relaxation, with a search for lower states, in our DFT code, 5 runs (54 atoms): 23 to 32 s each on one H200.", "HSE06 single point, with a search for lower states, in our DFT code (54 atoms): 13 s on one H200.", "HSE06 relaxation, with a search for lower states, in our DFT code (54 atoms): 1,822 s on 8 vCPUs (Intel Xeon).", "DD-RSH-CAM single point, with a search for lower states, in our DFT code (54 atoms): 12 s on one H200.", "DD-RSH-CAM relaxation, with a search for lower states, in our DFT code (54 atoms): 3,094 s on 8 vCPUs (Intel Xeon).", "HSE06 single point of a reference in our DFT code, 2 runs (2 atoms): 5 to 20 s each on 8 vCPUs (AMD EPYC).", "r²SCAN single point, with a search for lower states, in our DFT code, 4 runs (54 atoms): 77 to 179 s each on 8 vCPUs (AMD EPYC).", "r²SCAN single point of a reference in our DFT code, 2 runs (2 atoms): 4 to 5 s each on 8 vCPUs (AMD EPYC).", "G₀W₀ of the host in our DFT code (2 atoms): 24 s on 16 vCPUs (Intel Xeon).", "G₀W₀ of a doped supercell in our DFT code, 2 runs (54 atoms): 98 to 100 s each on 16 vCPUs (AMD EPYC)."]}